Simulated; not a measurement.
{"formula": "LiCa3RuO6", "space_group": "R-3c", "property": "altermagnetism and spin splitting", "method": {"name": "r²SCAN", "program": "dft", "known_error": "Its classing of a given order agreed with a second analysis for all 137 antiferromagnets in our tests, and r²SCAN overstated the largest splitting by 40% in the one metal that we set against photoemission (Yang et al., arXiv:2405.12575)."}, "notes": ["A mean splitting is over a k-mesh with points where symmetry allows no splitting, which in our tests made it typically 5% too low, and can hide most of a small one.", "The remaining notes are on the crystal's structure and ground state.", "r²SCAN can choose the wrong magnetic order, or give one to a crystal that really has none."], "caution": "The crystal's structure or ground state is in some doubt; see the notes after the results.", "values": {"is_altermagnet": true, "largest_spin_moment_within_a_sphere_μB": 1.54, "wave_type": "g", "mean_splitting_in_the_top_1_eV_of_filled_states_eV": 0.012, "mean_splitting_in_the_bottom_1_eV_of_empty_states_eV": 0.008, "largest_splitting_in_those_filled_states_eV": 0.071, "is_clearly_below_other_sorts_of_order": true, "best_other_order_less_best_altermagnet_meV_per_magnetic_atom": 13}, "structure": {"cell": {"a": 9.213, "c": 10.705}, "sites": [["Li", "6a", 0, 0, 0.25], ["Ca", "18e", 0.3567, 0, 0.25], ["Ru", "6b", 0, 0, 0], ["O", "36f", 0.0281, 0.1842, 0.3939]], "relaxed_in": "r²SCAN", "starting_structure": "a calculated one from the Materials Project"}, "ground_state": {"method": "r²SCAN", "program": "dft", "energy_above_hull_meV_per_atom": 0, "magnetic_order": "antiferromagnetic"}, "notes_on_the_results": {"notes": ["In the calculated order, spins are opposed in all of the Ru–Ru pairs at 5.35 Å and in all at 5.61 Å. The real crystal's pattern can be another.", "It is an altermagnet, of g-wave type. No translation or inversion takes one spin's atoms to the other's, but a twofold rotation does. So the two spins' bands are split, with a sign that changes across four surfaces through Γ. Of the orders that were searched, the best that isn't an altermagnet lies 13 meV per Ru higher. That compares the best order of each sort on the structure and k-points of the search's rougher runs, and so leaves out what each gains by relaxing. An order that alternates from cell to cell is no altermagnet. For each of the 3 distinct ways to double the cell, the one that is most like this order was also run, with no atom moved from this order's own relaxed structure. The lowest of those, which alternates across the (021) planes, lies 18 meV per Ru higher. The energy that is given for the best other order counts the lowest of the doubled cells too.", "The splittings leave out spin–orbit coupling, and are between each band and the same band of the other spin at its k-point. The largest splitting found in the top 1 eV of the filled states is 0.071 eV, between −1.07 and −1.00 eV from the valence top, at a point near k = (0.5, 0.25, 0.25). Bands are paired in order of energy, which understates a splitting where they cross. Here k is in the reciprocal axes of the conventional cell.", "The remaining notes are on the crystal's structure and ground state.", "Without a U, the gap in r²SCAN of a compound with moments on an open d shell can be several times too narrow.", "The ground state leaves out spin–orbit coupling, which is strong on Ru, and can change or remove the moments, and with them the order and any gap."]}, "run_times": {"this_property": ["r²SCAN single point, 4 runs (spin-polarised): from 12 s (22 atoms, 128 k-points) to 68 s (44 atoms, 64 k-points) on 16 vCPUs (AMD EPYC), summing to 2.8 min."]}}